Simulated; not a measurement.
{"formula": "Pu2NCl3", "space_group": "Iba2", "property": "electric field gradients and quadrupole couplings", "method": {"name": "r²SCAN+U (U = 1 eV on Pu)", "program": "dft", "known_error": "In our tests on 74 crystals, none a known magnet or with a U, 83 quadrupole couplings lay typically 10% from the measured ones, but small ones can be far off, and in four salts with nearly degenerate d orbitals Fe's Mössbauer splittings were mostly 1.6 to 3 times too large."}, "notes": ["The gradients are for atoms at rest. Vzz is the tensor's principal value of largest size. A coupling is the size of eQVzz/h, for the isotope's tabulated quadrupole moment Q (Stone, IAEA, INDC(NDS)-0833, 2021). A site's number counts its element's sites in the structure's order.", "Spin–orbit coupling is left out, which can move the gradients at and beside Pu. In our tests it moved some heavy elements' by next to nothing, and Bi's in Bi₂Se₃ by over half.", "The remaining notes are on the crystal's structure and ground state.", "With spin–orbit coupling a gap in r²SCAN+U is usually too narrow, so it needn't be nearer the real one than the gap without.", "r²SCAN+U can choose the wrong magnetic order, or give one to a crystal that really has none."], "caution": "Some of these results are doubtful; see the notes after them.", "values": {"sites": {"Pu": {"Vzz_1e21_V_per_m2": null}, "N": {"Vzz_1e21_V_per_m2": 1.27, "asymmetry": 0.36, "isotope": "14N", "quadrupole_coupling_size_MHz": 0.629, "highest_NQR_line_MHz": 0.529}, "Cl1": {"Vzz_1e21_V_per_m2": 5.27, "asymmetry": 0.95, "Vzz_axis": "along a", "isotope": "35Cl", "quadrupole_coupling_size_MHz": 10.4, "highest_NQR_line_MHz": 5.94}, "Cl2": {"Vzz_1e21_V_per_m2": -4.25, "asymmetry": 0.77, "Vzz_axis": "at 81° to its shortest bond (to Pu)", "isotope": "35Cl", "quadrupole_coupling_size_MHz": 8.39, "highest_NQR_line_MHz": 4.59}}}, "structure": {"cell": {"a": 6.77, "b": 13.632, "c": 6.132}, "sites": [["Pu", "8c", 0.1763, 0.0927, 0], ["N", "4a", 0, 0, 0.2341], ["Cl", "4b", 0, 0.5, 0.2337], ["Cl", "8c", 0.1645, 0.2062, 0.4114]], "relaxed_in": "r²SCAN+U (U = 1 eV on Pu)", "starting_structure": "a guess, made by putting other elements into another crystal's structure, and relaxing or resizing it with learned potentials"}, "ground_state": {"method": "r²SCAN+U", "program": "dft", "energy_above_hull_meV_per_atom": 0, "magnetic_order": "antiferromagnetic"}, "notes_on_the_results": {"notes": ["In 10²¹ V/m², Vzz comes out as −18.9 (asymmetry 0.83) at Pu. That isn't given as a value, since the f shell may be partly filled, and this calculation can't be relied on for which of its orbitals are filled.", "By Löwdin's projections, Cl1's p orbital along the axis of Vzz holds 1.73 electrons, and the two across it 1.81 each on average; Cl2's p orbital along the axis of Vzz holds 1.85 electrons, and the two across it 1.77 each on average. These counts move charge from anions to cations, so they compare only between sites with like neighbours, and to about 0.03 electron. In our tests an imbalance of under 0.2 electron followed the gradient poorly.", "The gradients are those of the magnetic state, whose order, uneven filling of the orbitals or slight distortion can give a site a gradient or an asymmetry that the structure's symmetry forbids. Where it makes a site's atoms differ, the largest is given. Vzz runs from +1.14 to +1.27 at N. An NQR line leaves out the hyperfine field of that order, which would split it.", "Where the asymmetry is near 1, Vzz's sign and axis say little.", "The remaining notes are on the crystal's structure and ground state.", "The crystal's relaxation began in space group Ibam with 12 atoms in the primitive cell, and didn't keep that symmetry.", "The ground state's moments on plutonium are the spins alone, without the orbital moments that spin–orbit coupling brings. The real moments on plutonium, and their order, may be quite different, or they may vanish.", "Against the structure on which the magnetic orders were first compared, the lowest one's relaxation shifts atoms by up to 0.08 Å.", "The electrons with a U may settle in several states, and this is the lowest that a search found in this cell. An order of f orbitals can distort a crystal far more here than it really does.", "The ground state's band edges weren't searched for again with spin–orbit coupling, so its gap with that may be too wide."]}, "run_times": {"this_property": ["r²SCAN+U single point with electric field gradients (48 atoms, 32 k-points, spin-polarised): 25 min on 16 vCPUs (Intel Xeon).", "r²SCAN+U single point (48 atoms, 32 k-points, spin-polarised): 34 min on 16 vCPUs (Intel Xeon).", "Together these used 16 vCPU-hours."]}}